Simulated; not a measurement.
{"formula": "Na2CuMnCl6", "space_group": "P1", "property": "refractive index and optical absorption", "method": {"name": "r²SCAN+U by independent particles, moved to HSE06's gap, without excitons, local fields, phonons or spin–orbit coupling", "program": "dft", "known_error": "We have no test on magnets, and in our tests on 54 other crystals with direct gaps over 1.2 eV, it missed the refractive index measured below the gap by 3% on average."}, "notes": ["The onsets share the error of HSE06's gap. In our tests on 44 magnetic insulators of 3d metals, HSE06 missed the measured gap, mostly an edge of absorption, by 0.7 eV on average, and was usually too wide.", "Coordinates of k are in the reciprocal axes of the conventional cell.", "The remaining notes are on the crystal's structure and ground state.", "r²SCAN binds monovalent Cu in halides too weakly against divalent Cu and the metal, by 0.3 to 0.5 eV for each Cu atom in our tests against measurement. So it makes the real CuCl, CuBr and CuI unstable, and halides with less Cu too stable.", "r²SCAN+U can choose the wrong magnetic order, or give one to a crystal that really has none."], "caution": "Some of these results are doubtful; see the notes after them.", "structure": {"cell": {"a": 6.421, "b": 6.434, "c": 7.533, "alpha": 89.48, "beta": 65.73, "gamma": 62.43}, "sites": [["Na", "1a", 0, 0, 0], ["Na", "1a", 0.0028, 0.4925, 0.4937], ["Cu", "1a", 0.6492, 0.6654, 0.009], ["Mn", "1a", 0.344, 0.3057, 0.9701], ["Cl", "1a", 0.1811, 0.2477, 0.7474], ["Cl", "1a", 0.2045, 0.0821, 0.2214], ["Cl", "1a", 0.5082, 0.5777, 0.7926], ["Cl", "1a", 0.5088, 0.428, 0.1977], ["Cl", "1a", 0.7842, 0.8956, 0.7961], ["Cl", "1a", 0.8641, 0.6851, 0.1878]], "relaxed_in": "r²SCAN+U (U = 1.7 eV on Mn)", "starting_structure": "a calculated one from the Alexandria database"}, "values": {"refractive_index_at_long_wavelengths": 1.72, "electronic_permittivity": 2.96, "refractive_index_at_589_nm": 1.83, "refractive_index_at_589_nm_by_polarisation": {"at 69° from a": 1.67, "at 25° from c": 1.81, "at 30° from b": 2.0}, "birefringence_at_long_wavelengths": 0.156, "birefringence_at_589_nm": 0.327, "abbe_number": null, "onset_of_direct_absorption_at_1_per_μm_eV": 2.31, "onset_above_band_gap_eV": 0.09, "onset_of_direct_absorption_at_10_per_μm_eV": 2.33, "direct_absorption_at_589_nm_per_μm": 0, "efficiency_of_an_ideal_solar_cell_0.5_μm_thick_by_direct_absorption_percent": 9.1}, "ground_state": {"method": "r²SCAN+U", "program": "dft", "energy_above_hull_meV_per_atom": 37, "magnetic_order": "ferrimagnetic", "kind_of_order_is_decided_in_this_method": false}, "notes_on_the_results": {"notes": ["Every transition is moved up by 1.34 eV, which makes the least direct gap 2.31 eV, as in HSE06. The band gap in HSE06 is 2.22 eV, and without phonons nothing is absorbed between the two.", "The transition across r²SCAN+U's least direct gap, at the zone-boundary point k = (0.5, 0, 0), is weak: its Kane energy 2|p|²/m is 0.02 eV, as a mean over polarisations. No transition at that point up to 3.0 eV higher has a mean Kane energy of 1 eV. But absorption is strong just above that gap, so the transition across the least direct gap doesn't describe the edge.", "The polarisations' onsets lie close together: their spread, from where one reaches 1 per μm to where all do, is 0.01 eV.", "Up to 9 eV, the mean ε₂, smoothed by 0.1 eV, has peaks of 1.3 at 4.1 eV, 0.84 at 4.9 eV, 0.44 at 5.9 eV and 2.9 at 8.8 eV.", "The mean index doesn't rise from 656 nm to 486, where it is 1.79 and 1.69, so it has no Abbe number.", "Sunlight (AM1.5G) offers 10.3 mA/cm² above the band gap of 2.22 eV, of which a film 500 nm thick on a mirror, with no reflection at its front, absorbs 5.2 by direct transitions. With only the radiative loss of a perfect absorber with that gap, a film's efficiency would be 9.1%. That is as uncertain as the absorption near the edge.", "The shift exceeds the gap that it corrects, so the strength of the absorption near the edge is uncertain. Where that absorption is strong, the index is uncertain too, even at long wavelengths. In a magnet one shift for all transitions is crude, and those within an ion's own shell, which colour many such crystals, are missing.", "The remaining notes are on the crystal's structure and ground state.", "The crystal's relaxation began in space group R3 with 10 atoms in the primitive cell, and didn't keep that symmetry.", "The magnetic order is undecided, since an order that lay near or below parallel spins in rougher runs has no final run on this structure.", "The crystal has moments on Cu, which has no U, and in our tests on such compounds the gap in r²SCAN+U was typically a third of HSE06's."]}, "run_times": {"this_property": ["HSE06 single point with band energies (10 atoms, 48 k-points, bands at 7 k-points, spin-polarised): 65 s on 16 vCPUs (Intel Xeon).", "r²SCAN+U single point with independent-particle optics (10 atoms, 180 k-points, 100 bands, k·p interpolation between the k-points, spin-polarised): 81 s on 16 vCPUs (Intel Xeon).", "r²SCAN+U single point with independent-particle optics (10 atoms, 180 k-points, 1 k-point for the optics, 21 empty bands, spin-polarised): 61 s on 16 vCPUs (Intel Xeon).", "Together these used 55 vCPU-minutes."]}}